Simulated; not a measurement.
{"formula": "Tl6I5Br", "space_group": "C2/m", "property": "relaxed structure and formation energy", "method": {"name": "r²SCAN+rVV10", "program": "our DFT code"}, "notes": ["A learned potential took the relaxation's first steps, and DFT finished it. No distortion of lower symmetry was looked for, except any that an order of spins or orbitals brings, so the crystal may be unstable against one.", "The values with spin–orbit coupling rest on a further run, with no atom moved. All the others leave it out. In our tests on six compounds, our DFT code and VASP differed by 0.01 eV per atom on average in the coupling's effect on the formation energy.", "The hull is built from a list of measured and predicted phases of these elements, in the same method. Most of those were relaxed by a learned potential and then loosely by DFT, which in a few left the potential's cell as it was.", "Without spin–orbit coupling, which lowers free atoms of Tl, Pb, Bi and Po, the cohesive energy is too high.", "A label such as Tl1 counts that element's sites, in the structure's order.", "The formation energy is relative to hcp Tl, solid I₂ and solid Br₂.", "Our list of phases has no other structure of this formula, so none was compared.", "Without spin–orbit coupling, the gap in r²SCAN+rVV10 of a halide of Tl or Pb is typically about 10% too narrow.", "With spin–orbit coupling a gap in r²SCAN+rVV10 is usually too narrow, so it needn't be nearer the real one than the gap without."], "structure": {"cell": {"a": 8.412, "b": 14.686, "c": 8.444, "beta": 109.77}, "sites": [["Tl", "4i", 0.2644, 0, 0.7504], ["Tl", "8j", 0.2394, 0.3392, 0.7405], ["I", "2a", 0, 0, 0], ["I", "4g", 0, 0.3244, 0], ["I", "4h", 0, 0.1625, 0.5], ["Br", "2d", 0, 0.5, 0.5]], "relaxed_in": "r²SCAN+rVV10", "before_relaxation": {"source": "a calculated one from the Alexandria database", "space_group": "C2/m", "cell": {"a": 8.616, "b": 14.966, "c": 8.624, "beta": 109.58}, "sites": [["Tl", "4i", 0.2599, 0, 0.7471], ["Tl", "8j", 0.2422, 0.3383, 0.7433], ["I", "2a", 0, 0, 0], ["I", "4g", 0, 0.3283, 0], ["I", "4h", 0, 0.1646, 0.5], ["Br", "2d", 0, 0.5, 0.5]]}}, "values": {"formation_energy_eV_per_atom": -0.738, "energy_above_hull_meV_per_atom": 25, "cohesive_energy_eV_per_atom": 2.64, "band_gap_eV": 2.25, "gap_is_direct": true, "least_direct_gap_eV": 2.25, "density_g_per_cm3": 6.57, "volume_Å3_per_atom": 40.9, "magnetic_order": "none", "formation_energy_with_spin_orbit_eV_per_atom": -0.654, "band_gap_with_spin_orbit_eV": 1.91, "least_direct_gap_with_spin_orbit_eV": 1.91, "dimensions_of_bonding": 3, "is_polar": false, "nearest_neighbours_Å": {"Tl–Br": 3.31, "Tl–I": 3.45}, "neighbours": {"Tl1": "1 Br at 3.35 Å and 5 I (2 at 3.45, 2 at 3.49 and 1 at 3.54 Å) [TlBrI₅ octahedron, angles 87 to 95°]", "Tl2": "1 Br at 3.31 Å and 5 I (2 at 3.45, 1 at 3.46 and 2 at 3.48 Å) [TlBrI₅ octahedron, angles 86 to 94°]", "I1": "6 Tl (4 at 3.45 and 2 at 3.54 Å)", "I2": "6 Tl (2 at 3.45, 2 at 3.48 and 2 at 3.49 Å)", "I3": "6 Tl (2 at 3.45, 2 at 3.46 and 2 at 3.48 Å)", "Br": "6 Tl (4 at 3.31 and 2 at 3.35 Å)"}, "lowest_mixture_of_other_formulas": [{"formula": "TlI", "space_group": "Cmcm", "share_of_atoms": 0.833, "formation_energy_eV_per_atom": -0.724, "structure_is_from": "the Materials Project"}, {"formula": "TlBr", "space_group": "Pm-3m", "share_of_atoms": 0.167, "formation_energy_eV_per_atom": -0.954, "structure_is_from": "the Materials Project"}], "energy_above_that_mixture_meV_per_atom": 25}, "notes_on_the_results": {"notes": ["Through its 5 I and 1 Br, each Tl shares edges with 12 Tl, and corners with 6 Tl (Tl–Br/I–Tl 173 to 180°).", "The relaxed crystal is itself among the listed phases, one from Alexandria.", "No moments survive from a start with parallel spins.", "The band gap is direct, at Γ. The valence bands are as high at the zone-boundary point k = (0.5, 0.5, −0.5), to within 0.01 eV. Here k is in the reciprocal axes of the conventional cell."], "on_the_method": {"known_error": "On compounds with a large volume per atom in our tests, it missed measured formation enthalpies by 0.06 eV per atom and volumes by 1.7% on average. Its competing phases and elements may have used any of our builds. Put on one zero, their energies agreed within 0.13 meV per atom in nine of ten, but about one magnetic run in fifty ended in another state."}}, "run_times": {"relaxation_and_ground_state": ["The learned potential PET-MAD, first guess at the structure, which DFT may not use (12 atoms): 14 s on 4 vCPUs (Intel Xeon).", "Our DFT code, r²SCAN+rVV10 single point, 2 runs (12 atoms): 14 s (18 k-points) and 30 s (3×3×3 k-mesh, spin-polarised) on 4 vCPUs (Intel Xeon).", "Our DFT code, r²SCAN+rVV10 relaxation, 2 runs (12 atoms): 12 s (3×3×3 k-mesh, 6 steps) and 14 s (100 k-points, 2 steps) on 16 vCPUs (Intel Xeon).", "Our DFT code, r²SCAN+rVV10 single point with band energies, 2 runs (12 atoms, 3×3×3 k-mesh): 10 s (bands at 37 k-points) and 15 s (bands at 75 k-points) on 16 vCPUs (Intel Xeon).", "Our DFT code, r²SCAN+rVV10+SOC single point with band energies, 2 runs (12 atoms, 18 k-points): 16 s (bands at 7 k-points) and 26 s (with a search for the band edges over many further k-points) on 16 vCPUs (Intel Xeon).", "Together these used 29 vCPU-minutes."]}}